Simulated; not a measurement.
{"formula": "C14H12CuN6O2S2", "space_group": "P-1", "property": "effective masses", "method": {"name": "r²SCAN+rVV10 without spin–orbit coupling or phonons, as the bare bands' conductivity masses, averaged over each edge's carriers at 300 K", "program": "The DFT code and BoltzTraP2 26.3.1"}, "notes": ["A carrier's mass is the harmonic mean over directions.", "The distance to the next band is the least at one k-point, among the states within 0.1 eV of the edge.", "A density-of-states mass is that of one band with both spins which would hold as many carriers.", "The moments are held in their order, which a real crystal may have lost at 300 K. Another order, even of nearly the same energy, can halve or double a heavy mass.", "Values are capped at 50 mₑ. A heavier mass is only rough, and the interpolation's noise can make it far too light.", "Coordinates of k are in the reciprocal axes of the conventional cell.", "The remaining notes are on the crystal's structure and ground state.", "r²SCAN binds monovalent Cu in oxides too weakly against divalent Cu and the metal, by about 0.1 eV for each Cu atom in our test against measurement. So it makes Cu₂O unstable against CuO and Cu, though the real one is stable.", "Without a U, the gap in r²SCAN+rVV10 of a compound with moments on an open d shell can be several times too narrow.", "r²SCAN+rVV10 can choose the wrong magnetic order, or give one to a crystal that really has none."], "caution": "Some of these results are doubtful; see the notes after them.", "values": {"electron_mass_mₑ": "over 50", "electron_masses_by_direction_mₑ": {"at 20° from [11−1]": "over 50", "at 5° from [111]": "over 50", "at 20° from [1−10]": "over 50"}, "electron_density_of_states_mass_mₑ": 16, "effective_density_of_conduction_states_at_300_K_per_cm3": 1.6e+21, "conduction_bottom_at": "zone-boundary point k = (0.5, 0, 0)", "distance_to_the_next_conduction_band_of_its_spin_eV": 0.6, "distance_to_the_conduction_bottom_of_the_other_spin_eV": 0.58, "hole_mass_mₑ": 32, "hole_masses_by_direction_mₑ": {"at 2° from c": 13, "at 5° from [1−10]": "over 50", "at 14° from [110]": "over 50"}, "hole_density_of_states_mass_mₑ": 11, "effective_density_of_valence_states_at_300_K_per_cm3": 8.7e+20, "valence_top_at": "Γ", "distance_to_the_next_valence_band_of_its_spin_eV": 0.43, "distance_to_the_valence_top_of_the_other_spin_eV": 0.2}, "structure": {"cell": {"a": 6.513, "b": 7.092, "c": 9.564, "alpha": 98.11, "beta": 92.99, "gamma": 109.02}, "sites": [["Cu", "1a", 0, 0, 0], ["C", "2i", 0.0694, 0.1573, 0.7498], ["C", "2i", 0.1664, 0.9644, 0.2595], ["C", "2i", 0.1733, 0.2585, 0.6458], ["C", "2i", 0.1767, 0.7274, 0.727], ["C", "2i", 0.3927, 0.2548, 0.898], ["C", "2i", 0.3969, 0.3605, 0.6715], ["C", "2i", 0.4918, 0.641, 0.2014], ["O", "2i", 0.2336, 0.0534, 0.1573], ["N", "2i", 0.1786, 0.1571, 0.8731], ["N", "2i", 0.2319, 0.7774, 0.6185], ["N", "2i", 0.2988, 0.9793, 0.3726], ["H", "2i", 0.0821, 0.2598, 0.5479], ["H", "2i", 0.2516, 0.9009, 0.4542], ["H", "2i", 0.3174, 0.562, 0.1782], ["H", "2i", 0.4601, 0.0638, 0.3732], ["H", "2i", 0.4846, 0.4411, 0.5929], ["H", "2i", 0.4719, 0.2474, 0.9986], ["S", "2i", 0.102, 0.6592, 0.8771]], "relaxed_in": "r²SCAN+rVV10", "starting_structure": "a measured one from the Crystallography Open Database"}, "ground_state": {"method": "r²SCAN+rVV10", "program": "dft", "energy_above_hull_meV_per_atom": 207, "magnetic_order": "ferromagnetic", "kind_of_order_is_decided_in_this_method": false}, "notes_on_the_results": {"notes": ["The conduction band comes within 0.02 eV of its bottom at Γ too.", "Electrons, whose edge lies at the zone-boundary point k = (0.5, 0, 0): 260 mₑ at 20° from [11−1], 440 at 5° from [111] and 540 at 20° from [1−10], with a harmonic mean of 380. Their band comes within 0.02 eV of that edge at Γ, where the gap counts as direct. Their density-of-states mass, that of one band with both spins which would hold as many carriers as all their valleys do, is 15.7 mₑ. At the edge's own wavevector, the next band of its spin lies 0.88 eV higher. Among the states within 0.1 eV of the edge, that vertical distance falls to about 0.60 eV. The other spin's edge lies about 0.58 eV higher.", "Holes, whose edge lies at Γ: 12.8 mₑ at 2° from c, 87 at 5° from [1−10] and 260 at 14° from [110], with a harmonic mean of 32.0. Their density-of-states mass, that of one band with both spins which would hold as many carriers as all their valleys do, is 10.7 mₑ. At the edge's own wavevector, the next band of its spin lies 0.50 eV lower. Among the states within 0.1 eV of the edge, that vertical distance falls to about 0.43 eV. The other spin's edge lies about 0.20 eV lower.", "HSE06 puts the conduction bottom at zone-boundary point k = (0.5, 0, −0.5), so the electrons' masses may differ from these.", "HSE06 puts the valence top at zone-boundary point k = (0, 0.5, 0), so the holes' masses may differ from these.", "The gap of these bands, 1.24 eV, is well under HSE06's, 2.89, but HSE06 can overstate the gaps of such compounds, so either may be the nearer.", "The remaining notes are on the crystal's structure and ground state.", "Its volume ends 6% smaller than in the measured structure from which it began. The calculation leaves out thermal and zero-point expansion.", "The magnetic order is undecided, since the lowest states are too close to rank with confidence."], "on_the_method": {"known_error": "We have no test on magnets or on crystals of molecules or on bands as narrow as its electrons' and holes', whose masses depend strongly on the functional, and whose real carriers often hop as small polarons."}}, "run_times": {"this_property": ["r²SCAN+rVV10 single point with band energies, 5 runs (37 atoms, 120 k-points, spin-polarised): from 23 s (bands at 1 k-point) to 65 s (bands at 320 k-points) on 16 vCPUs (AMD EPYC), summing to 4.0 min.", "BoltzTraP2, band interpolation and Boltzmann transport (37 atoms, 5 bands, 118 irreducible k-points): 3 s on 4 vCPUs (AMD EPYC).", "Together these used 64 vCPU-minutes."]}}